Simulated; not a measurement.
{"formula": "PdSe2", "space_group": "Pbca", "property": "one free layer's structure and bands, and the energy to peel it off the crystal", "method": {"name": "r²SCAN+rVV10, with HSE06 for the gap that is marked so", "program": "dft", "known_error": "In our tests its exfoliation energies lay within the wide scatter of measurements for three crystals and 35% under the one measurement for a fourth, the gaps of 11 monolayers were on average a fifth narrower than tunnelling spectra give on a substrate (which itself narrows them), and the ionisation energies of three dichalcogenides were within 0.15 eV of the usual values on a substrate, so that with the narrow gaps their affinities came out 0.4 to 0.6 eV too large, while wide-gap BN's ionisation energy was 1.5 eV too small. Those tests were all without HSE06."}, "notes": ["Energies are for each Å² that the layer has in the crystal.", "X lies along the layer's a, and Y along its b.", "Here k is in the reciprocal vectors of the layer's cell.", "The layer's values leave out spin–orbit coupling.", "The layer was relaxed with about 14 Å of vacuum between its images, keeping its symmetry, and wasn't tested for distortions or unstable vibrations. Its cell is converged to about 0.3% by its stress, with any steps made between relaxations in fixed cells.", "The space group and the ground state are the bulk crystal's, as are the sizes of the errors in the later notes, though their warnings about the method hold for the layer too.", "The remaining notes are on the crystal's structure and ground state.", "A real form can lie above another if it is made at high pressure or temperature. DFT can also misrank two forms, as r²SCAN puts rutile above anatase, and hcp Co above bcc."], "caution": "Some of these results are doubtful; see the notes after them.", "values": {"exfoliation_energy_meV_per_Å2": 26.4, "exfoliation_energy_meV_per_atom": 150, "layer_band_gap_eV": 1.61, "layer_gap_is_direct": null, "layer_least_direct_gap_eV": 1.69, "layer_least_direct_gap_at": "a point 0.7 of the way from Γ to X", "layer_band_gap_hse06_eV": 2.27, "layer_ionisation_energy_eV": 5.61, "layer_electron_affinity_eV": 4.0, "layer_magnetic_order": "none", "layer_thickness_between_outermost_nuclei_Å": 1.52, "layer_strain_when_freed_percent": {"least": -2.3, "greatest": -0.9}, "layer_spacing_in_the_crystal_Å": 3.85, "shortest_contact_between_layers_Å": 3.27}, "structure": {"free_layer": {"layer_group_in_its_standard_setting": "p2_1/b11", "cell": {"a": 5.642, "b": 5.847, "gamma": 90.0}, "columns": ["element", "x", "y", "height_Å"], "atoms": [["Pd", 0.0, 0.0, 0.0], ["Pd", 0.5, 0.5, 0.0], ["Se", 0.1075, 0.3813, -0.759], ["Se", 0.3925, 0.8813, -0.759], ["Se", 0.6075, 0.1187, 0.759], ["Se", 0.8925, 0.6187, 0.759]], "relaxed_in": "r²SCAN+rVV10"}, "bulk_crystal": {"cell": {"a": 5.772, "b": 5.898, "c": 7.707}, "sites": [["Pd", "4a", 0, 0, 0], ["Se", "8c", 0.1116, 0.1186, 0.4063]], "relaxed_in": "r²SCAN+rVV10", "starting_structure": "a measured one from the Crystallography Open Database"}}, "ground_state": {"method": "r²SCAN+rVV10", "program": "dft", "energy_above_hull_meV_per_atom": 9, "magnetic_order": "none"}, "notes_on_the_results": {"notes": ["The layer's gap comes out indirect, with its valence top at a point 0.7 of the way from Γ to X and its conduction bottom at a point near k = (0.3, 0.45), but by under 0.1 eV, too little for the method to settle.", "In HSE06, by the DFT code, at the same positions and without spin–orbit coupling, the layer's gap is 2.27 eV, indirect by 0.10 eV. The crystal's gap in HSE06 is 0.56 eV.", "The shortest contact between the crystal's layers is Pd–Se, which may be partly a chemical bond, unlike those in the van der Waals crystals of our tests.", "The remaining notes are on the crystal's structure and ground state.", "The crystal lies 9 meV per atom above another structure of this formula, one built by analogy with a form of PtSe₂, in space group P-3m1.", "The ground state's bands, in r²SCAN+rVV10, touch or overlap only slightly, and that functional can close a real gap."]}, "run_times": {"this_property": ["r²SCAN+rVV10 single point, 9 runs (12 atoms, 900 k-points): 43 s to 2.7 min each on 16 vCPUs, summing to 15 min.", "r²SCAN+rVV10 single point, 2 runs (6 atoms, cell with vacuum): 24 s (16 k-points) and 38 s (100 k-points) on 4 vCPUs (AMD EPYC).", "r²SCAN+rVV10 relaxation in a fixed cell, 5 runs (6 atoms, 100 k-points, cell with vacuum): from 24 s (3 steps) to 55 s (4 steps) on 16 vCPUs, summing to 3.4 min.", "r²SCAN+rVV10 single point with band energies, 3 runs (6 atoms, 16 k-points, cell with vacuum): from 9 s (bands at 79 k-points) to 21 s (bands at 58 k-points) on 16 vCPUs (AMD EPYC), summing to 46 s.", "HSE06 single point with band energies, 2 runs: 1.8 min (6 atoms, 18 k-points, bands at 6 k-points) and 5.9 min (12 atoms, 64 k-points, bands at 4 k-points) on 16 vCPUs.", "HSE06 single point (12 atoms, 64 k-points): 54 s on 16 vCPUs (AMD EPYC).", "Together these used 7.4 vCPU-hours."]}}